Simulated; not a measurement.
{"material": "amorphous Al₀.₅Zr₀.₅O₁.₅N₀.₁₇ on GaN", "family": "amorphous insulators on GaN and silicon carbide", "design": {"channel": "GaN", "host": "Zr", "guest": "Al", "share": 0.5, "nitrogen": 0.1}, "what": "one periodic stack of amorphous Al₀.₅Zr₀.₅O₁.₅N₀.₁₇ and GaN(0001), with two interfaces", "formula": "Al22Ga120Zr22H18N128O74", "method": "Quenched from the melt with the learned potential PET-MAD, and partly relaxed in r²SCAN with the channel's inner planes held. The barriers use this stack's line-up, HSE06 edges for the channel, and dielectric-dependent PBE0 edges for the vibrating glass. The channel is two mirrored halves, whose backs are capped with hydrogen and face each other across a gap.", "check_against_measurements": {"summary": "Barriers for holes were compared with 18 photoemission values from three groups, mostly of simple oxides on GaN. A change of insulator within one group's values was 0.63 eV off, against 1.03 eV for predicting no change, but among the metal oxides alone it was hardly better than predicting no change. Barriers for electrons failed the same check (1.6 eV off, no better than no change), and oxynitrides, the interface's own dipole and the other properties are unchecked.", "properties": {"barrier for holes": {"bar": "missed, with an error in a change of 0.63 eV, where 0.5 was allowed and predicting no change gives 1.03", "least_change_taken_as_resolved": "0.65 eV"}}, "failed": {"barrier for electrons": "an error in a change of 1.63 eV, against a bar of 0.50 and 1.60 for predicting no change"}}, "known_limit": "Against 12 measured cases on GaN and SiC, ten of this method's conduction edges were within about 0.8 eV, as often high as low. MgO's was about 3 eV too low, and that of an oxide of Al and Ti 1.5 eV too high. So a change in the barrier for electrons between insulators was no better than predicting none.", "caveats": ["By our own rule, a cell is partly crystallised if its cations' strongest Bragg peak is over half a perfect crystal's. Glassy ones have 0.15 to 0.4 of it, and some lie between.", "The hybrid's gaps of these glasses can miss those of real films by about 2 eV either way. Silica's is 9.9 eV against a measured 8.9 (Afanas'ev and Stesmans, 2000), and MgO's barriers on GaN are 2.3 eV for holes and 0.1 for electrons, against a measured 1.2 and 2.8 (Supardan and colleagues, 2019)."], "against_photoemission": "This very pair wasn't compared. In the check's Al₂O₃ on GaN, the insulator's conduction edge over the channel's valence edge is 0.13 eV above the median of 3 series of measurements (whose values span 0.8 eV), and the barrier for holes is within 0.1 eV of the median of 2 series of measurements (whose values span 0.8 eV). In the check's Al₀.₆₄Ti₀.₃₆O₁.₆₈ on GaN, the insulator's conduction edge over the channel's valence edge is 1.55 eV above one group's measured value, and the barrier for holes is 0.66 eV above one group's measured value. In the check's ZrO₂ on GaN, the insulator's conduction edge over the channel's valence edge is 0.32 eV below one group's measured value, and the barrier for holes is 0.75 eV above one group's measured value. Nitrogen moves the valence edge, and this design may miss by another amount.", "quench_ps": 13.8, "partly_crystallised": false, "strongest_bragg_peak_of_the_cations": 0.208, "barriers_ev": {"electrons": 1.627, "holes": 0.581}, "r2scan_gap_at_one_k_point_ev": 1.841, "largest_force_left_ev_angstrom": 0.102, "structure_from_learned_potential": {"lattice_angstrom": [[9.567, 5.524, 0.0], [-9.567, 5.524, 0.0], [0.0, 0.0, 45.897]], "sites_fractional": [["Ga", 0.006, 0.5024, 0.6102], ["Ga", 0.1663, 0.8354, 0.6085], ["Ga", 0.9965, 0.9945, 0.6167], ["Ga", 0.1631, 0.334, 0.6109], ["Ga", 0.3373, 0.6695, 0.6093], ["Ga", 0.3321, 0.1704, 0.6085], ["Ga", 0.4991, 0.502, 0.6101], ["Ga", 0.6706, 0.8337, 0.6117], ["Ga", 0.5018, 0.0016, 0.614], ["Ga", 0.6702, 0.336, 0.6087], ["Ga", 0.8329, 0.6619, 0.6127], ["Ga", 0.8378, 0.1707, 0.6131], ["N", 0.1708, 0.67, 0.5961], ["N", 0.3364, 0.0033, 0.5976], ["N", 0.1601, 0.1625, 0.5983], ["N", 0.3314, 0.4998, 0.5962], ["N", 0.505, 0.8391, 0.5976], ["N", 0.5023, 0.3373, 0.5959], ["N", 0.6691, 0.6651, 0.5976], ["N", 0.8361, 0.0023, 0.599], ["N", 0.6688, 0.1661, 0.5982], ["N", 0.8381, 0.5014, 0.597], ["N", 0.9956, 0.8318, 0.5977], ["N", 0.9993, 0.3335, 0.5966], ["Ga", 0.1672, 0.6668, 0.554], ["Ga", 0.3347, 0.0004, 0.5547], ["Ga", 0.1641, 0.165, 0.5553], ["Ga", 0.3327, 0.4996, 0.5542], ["Ga", 0.5014, 0.8351, 0.555], ["Ga", 0.5004, 0.3343, 0.5539], ["Ga", 0.6675, 0.6666, 0.5549], ["Ga", 0.8346, 0.0007, 0.556], ["Ga", 0.6672, 0.1655, 0.5553], ["Ga", 0.8345, 0.501, 0.5545], ["Ga", 0.9984, 0.8337, 0.5552], ["Ga", 0.9995, 0.3328, 0.5545], ["N", 0.0, 0.5, 0.5408], ["N", 0.1667, 0.8333, 0.5408], ["N", 0.0, 0.0, 0.5408], ["N", 0.1667, 0.3333, 0.5408], ["N", 0.3333, 0.6667, 0.5408], ["N", 0.3333, 0.1667, 0.5408], ["N", 0.5, 0.5, 0.5408], ["N", 0.6667, 0.8333, 0.5408], ["N", 0.5, 0.0, 0.5408], ["N", 0.6667, 0.3333, 0.5408], ["N", 0.8333, 0.6667, 0.5408], ["N", 0.8333, 0.1667, 0.5408], ["Ga", 0.0, 0.5, 0.4981], ["Ga", 0.1667, 0.8333, 0.4981], ["Ga", 0.0, 0.0, 0.4981], ["Ga", 0.1667, 0.3333, 0.4981], ["Ga", 0.3333, 0.6667, 0.4981], ["Ga", 0.3333, 0.1667, 0.4981], ["Ga", 0.5, 0.5, 0.4981], ["Ga", 0.6667, 0.8333, 0.4981], ["Ga", 0.5, 0.0, 0.4981], ["Ga", 0.6667, 0.3333, 0.4981], ["Ga", 0.8333, 0.6667, 0.4981], ["Ga", 0.8333, 0.1667, 0.4981], ["N", 0.1667, 0.6667, 0.4842], ["N", 0.3333, 1.0, 0.4842], ["N", 0.1667, 0.1667, 0.4842], ["N", 0.3333, 0.5, 0.4842], ["N", 0.5, 0.8333, 0.4842], ["N", 0.5, 0.3333, 0.4842], ["N", 0.6667, 0.6667, 0.4842], ["N", 0.8333, 1.0, 0.4842], ["N", 0.6667, 0.1667, 0.4842], ["N", 0.8333, 0.5, 0.4842], ["N", 0.0, 0.8333, 0.4842], ["N", 1.0, 0.3333, 0.4842], ["Ga", 0.1667, 0.6667, 0.4416], ["Ga", 0.3333, 1.0, 0.4416], ["Ga", 0.1667, 0.1667, 0.4416], ["Ga", 0.3333, 0.5, 0.4416], ["Ga", 0.5, 0.8333, 0.4416], ["Ga", 0.5, 0.3333, 0.4416], ["Ga", 0.6667, 0.6667, 0.4416], ["Ga", 0.8333, 1.0, 0.4416], ["Ga", 0.6667, 0.1667, 0.4416], ["Ga", 0.8333, 0.5, 0.4416], ["Ga", 0.0, 0.8333, 0.4416], ["Ga", 1.0, 0.3333, 0.4416], ["N", 0.0, 0.5, 0.4276], ["N", 0.1667, 0.8333, 0.4276], ["N", 0.0, 0.0, 0.4276], ["N", 0.1667, 0.3333, 0.4276], ["N", 0.3333, 0.6667, 0.4276], ["N", 0.3333, 0.1667, 0.4276], ["N", 0.5, 0.5, 0.4276], ["N", 0.6667, 0.8333, 0.4276], ["N", 0.5, 0.0, 0.4276], ["N", 0.6667, 0.3333, 0.4276], ["N", 0.8333, 0.6667, 0.4276], ["N", 0.8333, 0.1667, 0.4276], ["Ga", 0.0, 0.5, 0.385], ["Ga", 0.1667, 0.8333, 0.385], ["Ga", 0.0, 0.0, 0.385], ["Ga", 0.1667, 0.3333, 0.385], ["Ga", 0.3333, 0.6667, 0.385], ["Ga", 0.3333, 0.1667, 0.385], ["Ga", 0.5, 0.5, 0.385], ["Ga", 0.6667, 0.8333, 0.385], ["Ga", 0.5, 0.0, 0.385], ["Ga", 0.6667, 0.3333, 0.385], ["Ga", 0.8333, 0.6667, 0.385], ["Ga", 0.8333, 0.1667, 0.385], ["N", 0.1667, 0.6667, 0.371], ["N", 0.3333, 1.0, 0.371], ["N", 0.1667, 0.1667, 0.371], ["N", 0.3333, 0.5, 0.371], ["N", 0.5, 0.8333, 0.371], ["N", 0.5, 0.3333, 0.371], ["N", 0.6667, 0.6667, 0.371], ["N", 0.8333, 1.0, 0.371], ["N", 0.6667, 0.1667, 0.371], ["N", 0.8333, 0.5, 0.371], ["N", 0.0, 0.8333, 0.371], ["N", 1.0, 0.3333, 0.371], ["H", 0.3333, 1.0, 0.3488], ["H", 0.1667, 0.1667, 0.3488], ["H", 0.3333, 0.5, 0.3488], ["H", 0.5, 0.8333, 0.3488], ["H", 0.6667, 0.6667, 0.3488], ["H", 0.6667, 0.1667, 0.3488], ["H", 0.8333, 0.5, 0.3488], ["H", 0.0, 0.8333, 0.3488], ["H", 1.0, 0.3333, 0.3488], ["Ga", 0.0021, 0.4988, 0.0004], ["Ga", 0.1727, 0.836, 0.0015], ["Ga", 0.0036, 0.9998, 0.0012], ["Ga", 0.1719, 0.3371, 0.0028], ["Ga", 0.3346, 0.6674, 0.0013], ["Ga", 0.3355, 0.1684, 0.9988], ["Ga", 0.5023, 0.5008, 0.0004], ["Ga", 0.6672, 0.834, 0.9992], ["Ga", 0.5026, 0.0004, 0.0019], ["Ga", 0.6672, 0.337, 0.0021], ["Ga", 0.8378, 0.6676, 0.9956], ["Ga", 0.8361, 0.1686, 0.9989], ["N", 0.1674, 0.6669, 0.0139], ["N", 0.3367, 0.0019, 0.015], ["N", 0.1688, 0.1658, 0.0146], ["N", 0.3388, 0.5031, 0.0151], ["N", 0.5024, 0.8339, 0.0148], ["N", 0.5007, 0.3357, 0.0148], ["N", 0.6729, 0.6687, 0.0119], ["N", 0.835, 0.0002, 0.0132], ["N", 0.6703, 0.1696, 0.0138], ["N", 0.836, 0.5053, 0.0135], ["N", 0.0007, 0.831, 0.013], ["N", 0.0006, 0.3323, 0.0149], ["Ga", 0.1667, 0.6665, 0.0566], ["Ga", 0.3339, 0.0009, 0.0569], ["Ga", 0.1674, 0.1663, 0.0568], ["Ga", 0.3346, 0.5005, 0.0572], ["Ga", 0.5005, 0.8332, 0.0569], ["Ga", 0.4995, 0.3333, 0.0568], ["Ga", 0.6684, 0.6671, 0.0555], ["Ga", 0.8334, 0.0002, 0.0562], ["Ga", 0.6676, 0.1671, 0.0566], ["Ga", 0.834, 0.5019, 0.0561], ["Ga", 0.9992, 0.8321, 0.0561], ["Ga", 0.9995, 0.3329, 0.0569], ["N", 0.0, 0.5, 0.0705], ["N", 0.1667, 0.8333, 0.0705], ["N", 0.0, 0.0, 0.0705], ["N", 0.1667, 0.3333, 0.0705], ["N", 0.3333, 0.6667, 0.0705], ["N", 0.3333, 0.1667, 0.0705], ["N", 0.5, 0.5, 0.0705], ["N", 0.6667, 0.8333, 0.0705], ["N", 0.5, 0.0, 0.0705], ["N", 0.6667, 0.3333, 0.0705], ["N", 0.8333, 0.6667, 0.0705], ["N", 0.8333, 0.1667, 0.0705], ["Ga", 0.0, 0.5, 0.1132], ["Ga", 0.1667, 0.8333, 0.1132], ["Ga", 0.0, 0.0, 0.1132], ["Ga", 0.1667, 0.3333, 0.1132], ["Ga", 0.3333, 0.6667, 0.1132], ["Ga", 0.3333, 0.1667, 0.1132], ["Ga", 0.5, 0.5, 0.1132], ["Ga", 0.6667, 0.8333, 0.1132], ["Ga", 0.5, 0.0, 0.1132], ["Ga", 0.6667, 0.3333, 0.1132], ["Ga", 0.8333, 0.6667, 0.1132], ["Ga", 0.8333, 0.1667, 0.1132], ["N", 0.1667, 0.6667, 0.1271], ["N", 0.3333, 1.0, 0.1271], ["N", 0.1667, 0.1667, 0.1271], ["N", 0.3333, 0.5, 0.1271], ["N", 0.5, 0.8333, 0.1271], ["N", 0.5, 0.3333, 0.1271], ["N", 0.6667, 0.6667, 0.1271], ["N", 0.8333, 1.0, 0.1271], ["N", 0.6667, 0.1667, 0.1271], ["N", 0.8333, 0.5, 0.1271], ["N", 0.0, 0.8333, 0.1271], ["N", 1.0, 0.3333, 0.1271], ["Ga", 0.1667, 0.6667, 0.1698], ["Ga", 0.3333, 1.0, 0.1698], ["Ga", 0.1667, 0.1667, 0.1698], ["Ga", 0.3333, 0.5, 0.1698], ["Ga", 0.5, 0.8333, 0.1698], ["Ga", 0.5, 0.3333, 0.1698], ["Ga", 0.6667, 0.6667, 0.1698], ["Ga", 0.8333, 1.0, 0.1698], ["Ga", 0.6667, 0.1667, 0.1698], ["Ga", 0.8333, 0.5, 0.1698], ["Ga", 0.0, 0.8333, 0.1698], ["Ga", 1.0, 0.3333, 0.1698], ["N", 0.0, 0.5, 0.1837], ["N", 0.1667, 0.8333, 0.1837], ["N", 0.0, 0.0, 0.1837], ["N", 0.1667, 0.3333, 0.1837], ["N", 0.3333, 0.6667, 0.1837], ["N", 0.3333, 0.1667, 0.1837], ["N", 0.5, 0.5, 0.1837], ["N", 0.6667, 0.8333, 0.1837], ["N", 0.5, 0.0, 0.1837], ["N", 0.6667, 0.3333, 0.1837], ["N", 0.8333, 0.6667, 0.1837], ["N", 0.8333, 0.1667, 0.1837], ["Ga", 0.0, 0.5, 0.2263], ["Ga", 0.1667, 0.8333, 0.2263], ["Ga", 0.0, 0.0, 0.2263], ["Ga", 0.1667, 0.3333, 0.2263], ["Ga", 0.3333, 0.6667, 0.2263], ["Ga", 0.3333, 0.1667, 0.2263], ["Ga", 0.5, 0.5, 0.2263], ["Ga", 0.6667, 0.8333, 0.2263], ["Ga", 0.5, 0.0, 0.2263], ["Ga", 0.6667, 0.3333, 0.2263], ["Ga", 0.8333, 0.6667, 0.2263], ["Ga", 0.8333, 0.1667, 0.2263], ["N", 0.1667, 0.6667, 0.2403], ["N", 0.3333, 1.0, 0.2403], ["N", 0.1667, 0.1667, 0.2403], ["N", 0.3333, 0.5, 0.2403], ["N", 0.5, 0.8333, 0.2403], ["N", 0.5, 0.3333, 0.2403], ["N", 0.6667, 0.6667, 0.2403], ["N", 0.8333, 1.0, 0.2403], ["N", 0.6667, 0.1667, 0.2403], ["N", 0.8333, 0.5, 0.2403], ["N", 0.0, 0.8333, 0.2403], ["N", 1.0, 0.3333, 0.2403], ["H", 0.3333, 1.0, 0.2625], ["H", 0.1667, 0.1667, 0.2625], ["H", 0.3333, 0.5, 0.2625], ["H", 0.5, 0.8333, 0.2625], ["H", 0.6667, 0.6667, 0.2625], ["H", 0.6667, 0.1667, 0.2625], ["H", 0.8333, 0.5, 0.2625], ["H", 0.0, 0.8333, 0.2625], ["H", 1.0, 0.3333, 0.2625], ["O", 0.4403, 0.4296, 0.8488], ["Zr", 0.8819, 0.1159, 0.7542], ["O", 0.5245, 0.8086, 0.9096], ["O", 0.6401, 0.1624, 0.797], ["Zr", 0.1937, 0.6877, 0.6735], ["Al", 0.7237, 0.517, 0.7627], ["Zr", 0.2643, 0.0773, 0.7652], ["O", 0.7038, 0.9002, 0.8398], ["Zr", 0.6355, 0.4864, 0.8369], ["O", 0.6706, 0.64, 0.7514], ["N", 0.9693, 0.9521, 0.6581], ["Zr", 0.3037, 0.3864, 0.7785], ["O", 0.5331, 0.3367, 0.9084], ["Zr", 0.8584, 0.8225, 0.8478], ["O", 0.8468, 0.6371, 0.6541], ["O", 0.2517, 0.8348, 0.856], ["Zr", 0.5153, 0.003, 0.7069], ["Al", 0.8157, 0.3379, 0.7289], ["Al", 0.1739, 0.8417, 0.822], ["Zr", 0.922, 0.4584, 0.8597], ["O", 0.7181, 0.9094, 0.772], ["N", 0.0444, 0.8356, 0.904], ["O", 0.6661, 0.3574, 0.9611], ["N", 0.3611, 0.1729, 0.9587], ["N", 0.9083, 0.5724, 0.7555], ["O", 0.2475, 0.1939, 0.8007], ["O", 0.041, 0.5047, 0.6494], ["O", 0.3641, 0.9933, 0.9097], ["Zr", 0.6471, 0.7875, 0.732], ["Al", 0.9942, 0.802, 0.6671], ["O", 0.4582, 0.756, 0.753], ["O", 0.6493, 0.4473, 0.7974], ["O", 0.359, 0.6938, 0.6497], ["O", 0.4417, 0.5633, 0.7966], ["O", 0.399, 0.2858, 0.752], ["N", 0.8333, 0.1609, 0.9562], ["O", 0.1865, 0.6625, 0.7465], ["Al", 0.051, 0.7179, 0.7359], ["O", 0.896, 0.148, 0.8012], ["O", 0.8613, 0.4025, 0.6932], ["N", 0.7119, 0.1362, 0.7342], ["O", 0.6386, 0.9247, 0.6963], ["O", 0.0359, 0.236, 0.9036], ["O", 0.9356, 0.4179, 0.8165], ["Al", 0.502, 0.6788, 0.6659], ["O", 0.6583, 0.1693, 0.913], ["Zr", 0.8526, 0.6588, 0.9043], ["Al", 0.9141, 0.1281, 0.8786], ["Al", 0.3165, 0.6251, 0.7237], ["O", 0.9487, 0.3373, 0.7519], ["O", 0.8683, 0.4744, 0.9036], ["O", 0.7641, 0.9965, 0.8961], ["O", 0.8521, 0.9567, 0.7225], ["O", 0.0105, 0.2301, 0.7006], ["Zr", 0.0344, 0.5151, 0.7781], ["O", 0.6611, 0.3421, 0.7454], ["O", 0.8723, 0.6195, 0.8563], ["O", 0.8733, 0.2304, 0.8545], ["Zr", 0.6481, 0.9914, 0.9335], ["Zr", 0.525, 0.1865, 0.8846], ["O", 0.3604, 0.2154, 0.6483], ["O", 0.1379, 0.8836, 0.752], ["O", 0.2692, 0.4555, 0.7404], ["O", 0.4509, 0.7144, 0.857], ["Al", 0.6017, 0.1685, 0.7607], ["O", 0.2969, 0.0984, 0.8682], ["O", 0.1698, 0.5198, 0.696], ["Al", 0.4888, 0.326, 0.7172], ["Zr", 0.3057, 0.4972, 0.8642], ["Al", 0.3256, 0.3463, 0.6634], ["Zr", 0.7052, 0.0924, 0.8266], ["O", 0.4661, 0.5105, 0.6504], ["O", 0.5086, 0.4954, 0.9588], ["O", 0.3355, 0.6546, 0.9618], ["O", 0.1694, 0.3379, 0.6515], ["O", 0.0611, 0.9028, 0.8305], ["O", 0.8732, 0.1894, 0.6534], ["Zr", 0.5878, 0.7597, 0.8007], ["Zr", 0.0268, 0.1808, 0.9435], ["O", 0.1724, 0.3345, 0.9632], ["O", 0.0434, 0.7353, 0.698], ["O", 0.2988, 0.9786, 0.8004], ["O", 0.1446, 0.8166, 0.6482], ["O", 0.1875, 0.8718, 0.9609], ["Zr", 0.4628, 0.6396, 0.9371], ["Al", 0.2197, 0.9249, 0.886], ["O", 0.6424, 0.8288, 0.9591], ["O", 0.9753, 0.035, 0.8586], ["O", 0.3515, 0.5089, 0.9045], ["O", 0.1619, 0.7046, 0.8015], ["Al", 0.0165, 0.3038, 0.8211], ["O", 0.7185, 0.6947, 0.8187], ["Zr", 0.8149, 0.3426, 0.9384], ["O", 0.3437, 0.8022, 0.7037], ["Al", 0.0364, 0.8589, 0.9445], ["O", 0.4857, 0.1768, 0.6993], ["O", 0.1183, 0.5118, 0.8637], ["O", 0.4942, 0.9916, 0.961], ["Al", 0.1715, 0.2929, 0.7203], ["O", 0.5443, 0.0212, 0.8578], ["O", 0.4976, 0.0375, 0.6541], ["Al", 0.3537, 0.0125, 0.9475], ["Zr", 0.175, 0.1287, 0.8407], ["O", 0.0138, 0.997, 0.959], ["O", 0.9724, 0.4696, 0.9616], ["O", 0.6695, 0.3302, 0.8556], ["Al", 0.6312, 0.8252, 0.8783], ["O", 0.662, 0.8118, 0.6513], ["O", 0.1477, 0.297, 0.845], ["O", 0.1454, 0.4082, 0.7946], ["O", 0.8761, 0.7002, 0.9533], ["Al", 0.0195, 0.3623, 0.6739], ["Al", 0.4998, 0.1947, 0.6617], ["Al", 0.76, 0.4721, 0.6757], ["O", 0.4769, 0.6505, 0.7037], ["Al", 0.5016, 0.3372, 0.9457], ["O", 0.6271, 0.4614, 0.6979], ["Al", 0.4164, 0.8504, 0.8468], ["Zr", 0.8499, 0.0214, 0.6798], ["N", 0.7288, 0.7247, 0.8835], ["Zr", 0.3365, 0.8384, 0.7717], ["O", 0.1106, 0.1751, 0.7507], ["O", 0.658, 0.339, 0.6489], ["O", 0.3196, 0.3089, 0.7002], ["O", 0.467, 0.8575, 0.809], ["N", 0.427, 0.0275, 0.7497]]}, "structure_after_r2scan": {"lattice_angstrom": [[9.567, 5.524, 0.0], [-9.567, 5.524, 0.0], [0.0, 0.0, 45.897]], "sites_fractional": [["Ga", 0.0033, 0.5011, 0.6103], ["Ga", 0.164, 0.8333, 0.6094], ["Ga", 0.9933, 0.9931, 0.6166], ["Ga", 0.162, 0.333, 0.6092], ["Ga", 0.3331, 0.669, 0.6102], ["Ga", 0.3294, 0.1708, 0.6088], ["Ga", 0.4969, 0.503, 0.6103], ["Ga", 0.6673, 0.8337, 0.6117], ["Ga", 0.499, 0.0027, 0.6145], ["Ga", 0.6672, 0.3369, 0.6095], ["Ga", 0.8306, 0.6624, 0.6128], ["Ga", 0.8346, 0.169, 0.6116], ["N", 0.1677, 0.6686, 0.5963], ["N", 0.3332, 0.0028, 0.5981], ["N", 0.158, 0.1614, 0.5979], ["N", 0.3301, 0.501, 0.5961], ["N", 0.5012, 0.839, 0.598], ["N", 0.4996, 0.3376, 0.5961], ["N", 0.6671, 0.6657, 0.5978], ["N", 0.8335, 0.0008, 0.5985], ["N", 0.6658, 0.167, 0.5984], ["N", 0.8358, 0.5011, 0.5974], ["N", 0.9945, 0.831, 0.5979], ["N", 0.9974, 0.3333, 0.5961], ["Ga", 0.167, 0.6667, 0.5543], ["Ga", 0.3342, 0.0002, 0.555], ["Ga", 0.164, 0.1647, 0.5551], ["Ga", 0.3329, 0.5003, 0.5542], ["Ga", 0.5007, 0.835, 0.5553], ["Ga", 0.5002, 0.3345, 0.5541], ["Ga", 0.6673, 0.6667, 0.555], ["Ga", 0.8343, 0.0002, 0.5558], ["Ga", 0.6664, 0.1658, 0.5553], ["Ga", 0.8341, 0.501, 0.5547], ["Ga", 0.9984, 0.8336, 0.5554], ["Ga", 0.9993, 0.3331, 0.5542], ["N", 0.0, 0.5, 0.5408], ["N", 0.1667, 0.8333, 0.5408], ["N", 0.0, 0.0, 0.5408], ["N", 0.1667, 0.3333, 0.5408], ["N", 0.3333, 0.6667, 0.5408], ["N", 0.3333, 0.1667, 0.5408], ["N", 0.5, 0.5, 0.5408], ["N", 0.6667, 0.8333, 0.5408], ["N", 0.5, 0.0, 0.5408], ["N", 0.6667, 0.3333, 0.5408], ["N", 0.8333, 0.6667, 0.5408], ["N", 0.8333, 0.1667, 0.5408], ["Ga", 0.0, 0.5, 0.4981], ["Ga", 0.1667, 0.8333, 0.4981], ["Ga", 0.0, 0.0, 0.4981], ["Ga", 0.1667, 0.3333, 0.4981], ["Ga", 0.3333, 0.6667, 0.4981], ["Ga", 0.3333, 0.1667, 0.4981], ["Ga", 0.5, 0.5, 0.4981], ["Ga", 0.6667, 0.8333, 0.4981], ["Ga", 0.5, 0.0, 0.4981], ["Ga", 0.6667, 0.3333, 0.4981], ["Ga", 0.8333, 0.6667, 0.4981], ["Ga", 0.8333, 0.1667, 0.4981], ["N", 0.1667, 0.6667, 0.4842], ["N", 0.3333, 1.0, 0.4842], ["N", 0.1667, 0.1667, 0.4842], ["N", 0.3333, 0.5, 0.4842], ["N", 0.5, 0.8333, 0.4842], ["N", 0.5, 0.3333, 0.4842], ["N", 0.6667, 0.6667, 0.4842], ["N", 0.8333, 1.0, 0.4842], ["N", 0.6667, 0.1667, 0.4842], ["N", 0.8333, 0.5, 0.4842], ["N", 0.0, 0.8333, 0.4842], ["N", 1.0, 0.3333, 0.4842], ["Ga", 0.1667, 0.6667, 0.4416], ["Ga", 0.3333, 1.0, 0.4416], ["Ga", 0.1667, 0.1667, 0.4416], ["Ga", 0.3333, 0.5, 0.4416], ["Ga", 0.5, 0.8333, 0.4416], ["Ga", 0.5, 0.3333, 0.4416], ["Ga", 0.6667, 0.6667, 0.4416], ["Ga", 0.8333, 1.0, 0.4416], ["Ga", 0.6667, 0.1667, 0.4416], ["Ga", 0.8333, 0.5, 0.4416], ["Ga", 0.0, 0.8333, 0.4416], ["Ga", 1.0, 0.3333, 0.4416], ["N", 0.0, 0.5, 0.4276], ["N", 0.1667, 0.8333, 0.4276], ["N", 0.0, 0.0, 0.4276], ["N", 0.1667, 0.3333, 0.4276], ["N", 0.3333, 0.6667, 0.4276], ["N", 0.3333, 0.1667, 0.4276], ["N", 0.5, 0.5, 0.4276], ["N", 0.6667, 0.8333, 0.4276], ["N", 0.5, 0.0, 0.4276], ["N", 0.6667, 0.3333, 0.4276], ["N", 0.8333, 0.6667, 0.4276], ["N", 0.8333, 0.1667, 0.4276], ["Ga", 0.0, 0.5, 0.385], ["Ga", 0.1667, 0.8333, 0.385], ["Ga", 0.0, 0.0, 0.385], ["Ga", 0.1667, 0.3333, 0.385], ["Ga", 0.3333, 0.6667, 0.385], ["Ga", 0.3333, 0.1667, 0.385], ["Ga", 0.5, 0.5, 0.385], ["Ga", 0.6667, 0.8333, 0.385], ["Ga", 0.5, 0.0, 0.385], ["Ga", 0.6667, 0.3333, 0.385], ["Ga", 0.8333, 0.6667, 0.385], ["Ga", 0.8333, 0.1667, 0.385], ["N", 0.1667, 0.6667, 0.371], ["N", 0.3333, 1.0, 0.371], ["N", 0.1667, 0.1667, 0.371], ["N", 0.3333, 0.5, 0.371], ["N", 0.5, 0.8333, 0.371], ["N", 0.5, 0.3333, 0.371], ["N", 0.6667, 0.6667, 0.371], ["N", 0.8333, 1.0, 0.371], ["N", 0.6667, 0.1667, 0.371], ["N", 0.8333, 0.5, 0.371], ["N", 0.0, 0.8333, 0.371], ["N", 1.0, 0.3333, 0.371], ["H", 0.3333, 1.0, 0.3488], ["H", 0.1667, 0.1667, 0.3488], ["H", 0.3333, 0.5, 0.3488], ["H", 0.5, 0.8333, 0.3488], ["H", 0.6667, 0.6667, 0.3488], ["H", 0.6667, 0.1667, 0.3488], ["H", 0.8333, 0.5, 0.3488], ["H", 0.0, 0.8333, 0.3488], ["H", 1.0, 0.3333, 0.3488], ["Ga", 0.0001, 0.4961, 0.9999], ["Ga", 0.1715, 0.8347, 0.0014], ["Ga", 0.0026, 0.9997, 0.0009], ["Ga", 0.1691, 0.3343, 0.0019], ["Ga", 0.3335, 0.6656, 0.0009], ["Ga", 0.335, 0.1666, 0.9987], ["Ga", 0.5017, 0.4986, 0.0001], ["Ga", 0.6653, 0.8313, 0.9987], ["Ga", 0.5014, 0.9985, 0.0017], ["Ga", 0.6678, 0.3355, 0.0011], ["Ga", 0.8376, 0.6671, 0.9958], ["Ga", 0.8341, 0.165, 0.9989], ["N", 0.1658, 0.6649, 0.0136], ["N", 0.3359, 0.0001, 0.0151], ["N", 0.1683, 0.1651, 0.0144], ["N", 0.3371, 0.5002, 0.0146], ["N", 0.501, 0.8318, 0.0147], ["N", 0.5015, 0.3344, 0.0146], ["N", 0.6716, 0.6667, 0.0119], ["N", 0.8334, 0.9972, 0.0133], ["N", 0.6691, 0.168, 0.0137], ["N", 0.8354, 0.504, 0.0133], ["N", 0.0004, 0.8311, 0.0131], ["N", 0.9994, 0.3304, 0.0148], ["Ga", 0.1664, 0.6662, 0.0564], ["Ga", 0.3339, 0.0007, 0.0569], ["Ga", 0.1673, 0.1664, 0.0566], ["Ga", 0.3341, 0.5, 0.0568], ["Ga", 0.5004, 0.8331, 0.0567], ["Ga", 0.4998, 0.3333, 0.0566], ["Ga", 0.6681, 0.6669, 0.0554], ["Ga", 0.8331, 0.9998, 0.0561], ["Ga", 0.6674, 0.1671, 0.0564], ["Ga", 0.8338, 0.5016, 0.0559], ["Ga", 0.9992, 0.8323, 0.0561], ["Ga", 0.9994, 0.3327, 0.0567], ["N", 0.0, 0.5, 0.0705], ["N", 0.1667, 0.8333, 0.0705], ["N", 0.0, 0.0, 0.0705], ["N", 0.1667, 0.3333, 0.0705], ["N", 0.3333, 0.6667, 0.0705], ["N", 0.3333, 0.1667, 0.0705], ["N", 0.5, 0.5, 0.0705], ["N", 0.6667, 0.8333, 0.0705], ["N", 0.5, 0.0, 0.0705], ["N", 0.6667, 0.3333, 0.0705], ["N", 0.8333, 0.6667, 0.0705], ["N", 0.8333, 0.1667, 0.0705], ["Ga", 0.0, 0.5, 0.1132], ["Ga", 0.1667, 0.8333, 0.1132], ["Ga", 0.0, 0.0, 0.1132], ["Ga", 0.1667, 0.3333, 0.1132], ["Ga", 0.3333, 0.6667, 0.1132], ["Ga", 0.3333, 0.1667, 0.1132], ["Ga", 0.5, 0.5, 0.1132], ["Ga", 0.6667, 0.8333, 0.1132], ["Ga", 0.5, 0.0, 0.1132], ["Ga", 0.6667, 0.3333, 0.1132], ["Ga", 0.8333, 0.6667, 0.1132], ["Ga", 0.8333, 0.1667, 0.1132], ["N", 0.1667, 0.6667, 0.1271], ["N", 0.3333, 1.0, 0.1271], ["N", 0.1667, 0.1667, 0.1271], ["N", 0.3333, 0.5, 0.1271], ["N", 0.5, 0.8333, 0.1271], ["N", 0.5, 0.3333, 0.1271], ["N", 0.6667, 0.6667, 0.1271], ["N", 0.8333, 1.0, 0.1271], ["N", 0.6667, 0.1667, 0.1271], ["N", 0.8333, 0.5, 0.1271], ["N", 0.0, 0.8333, 0.1271], ["N", 1.0, 0.3333, 0.1271], ["Ga", 0.1667, 0.6667, 0.1698], ["Ga", 0.3333, 1.0, 0.1698], ["Ga", 0.1667, 0.1667, 0.1698], ["Ga", 0.3333, 0.5, 0.1698], ["Ga", 0.5, 0.8333, 0.1698], ["Ga", 0.5, 0.3333, 0.1698], ["Ga", 0.6667, 0.6667, 0.1698], ["Ga", 0.8333, 1.0, 0.1698], ["Ga", 0.6667, 0.1667, 0.1698], ["Ga", 0.8333, 0.5, 0.1698], ["Ga", 0.0, 0.8333, 0.1698], ["Ga", 1.0, 0.3333, 0.1698], ["N", 0.0, 0.5, 0.1837], ["N", 0.1667, 0.8333, 0.1837], ["N", 0.0, 0.0, 0.1837], ["N", 0.1667, 0.3333, 0.1837], ["N", 0.3333, 0.6667, 0.1837], ["N", 0.3333, 0.1667, 0.1837], ["N", 0.5, 0.5, 0.1837], ["N", 0.6667, 0.8333, 0.1837], ["N", 0.5, 0.0, 0.1837], ["N", 0.6667, 0.3333, 0.1837], ["N", 0.8333, 0.6667, 0.1837], ["N", 0.8333, 0.1667, 0.1837], ["Ga", 0.0, 0.5, 0.2263], ["Ga", 0.1667, 0.8333, 0.2263], ["Ga", 0.0, 0.0, 0.2263], ["Ga", 0.1667, 0.3333, 0.2263], ["Ga", 0.3333, 0.6667, 0.2263], ["Ga", 0.3333, 0.1667, 0.2263], ["Ga", 0.5, 0.5, 0.2263], ["Ga", 0.6667, 0.8333, 0.2263], ["Ga", 0.5, 0.0, 0.2263], ["Ga", 0.6667, 0.3333, 0.2263], ["Ga", 0.8333, 0.6667, 0.2263], ["Ga", 0.8333, 0.1667, 0.2263], ["N", 0.1667, 0.6667, 0.2403], ["N", 0.3333, 1.0, 0.2403], ["N", 0.1667, 0.1667, 0.2403], ["N", 0.3333, 0.5, 0.2403], ["N", 0.5, 0.8333, 0.2403], ["N", 0.5, 0.3333, 0.2403], ["N", 0.6667, 0.6667, 0.2403], ["N", 0.8333, 1.0, 0.2403], ["N", 0.6667, 0.1667, 0.2403], ["N", 0.8333, 0.5, 0.2403], ["N", 0.0, 0.8333, 0.2403], ["N", 1.0, 0.3333, 0.2403], ["H", 0.3333, 1.0, 0.2625], ["H", 0.1667, 0.1667, 0.2625], ["H", 0.3333, 0.5, 0.2625], ["H", 0.5, 0.8333, 0.2625], ["H", 0.6667, 0.6667, 0.2625], ["H", 0.6667, 0.1667, 0.2625], ["H", 0.8333, 0.5, 0.2625], ["H", 0.0, 0.8333, 0.2625], ["H", 1.0, 0.3333, 0.2625], ["O", 0.3891, 0.3831, 0.8483], ["Zr", 0.8832, 0.1323, 0.7533], ["O", 0.517, 0.7954, 0.9096], ["O", 0.6276, 0.158, 0.7959], ["Zr", 0.1757, 0.6738, 0.6762], ["Al", 0.7132, 0.5219, 0.7654], ["Zr", 0.2641, 0.0778, 0.7662], ["O", 0.7027, 0.8845, 0.8388], ["Zr", 0.5923, 0.4694, 0.8358], ["O", 0.6594, 0.6547, 0.7583], ["N", 0.9642, 0.9511, 0.6578], ["Zr", 0.2857, 0.3834, 0.78], ["O", 0.5237, 0.3275, 0.9081], ["Zr", 0.8619, 0.8196, 0.8495], ["O", 0.8395, 0.6407, 0.6543], ["O", 0.2527, 0.8362, 0.8562], ["Zr", 0.5095, 0.0083, 0.707], ["Al", 0.8033, 0.3418, 0.7277], ["Al", 0.1716, 0.8448, 0.8232], ["Zr", 0.9039, 0.4605, 0.8588], ["O", 0.7122, 0.921, 0.7724], ["N", 0.0421, 0.8383, 0.9045], ["O", 0.6668, 0.3497, 0.96], ["N", 0.3603, 0.1687, 0.9589], ["N", 0.9031, 0.5958, 0.7598], ["O", 0.2253, 0.186, 0.8001], ["O", 0.0368, 0.4965, 0.6496], ["O", 0.362, 0.9889, 0.9096], ["Zr", 0.6468, 0.8006, 0.7327], ["Al", 0.9904, 0.8024, 0.6675], ["O", 0.4573, 0.7636, 0.7525], ["O", 0.6146, 0.4304, 0.7969], ["O", 0.3471, 0.69, 0.6506], ["O", 0.436, 0.5547, 0.8012], ["O", 0.3858, 0.2851, 0.7521], ["N", 0.825, 0.1478, 0.9568], ["O", 0.1808, 0.6792, 0.7468], ["Al", 0.0431, 0.7339, 0.7378], ["O", 0.8898, 0.1565, 0.7986], ["O", 0.847, 0.4229, 0.6943], ["N", 0.703, 0.1436, 0.7325], ["O", 0.6319, 0.9279, 0.6964], ["O", 0.9866, 0.2463, 0.9046], ["O", 0.9223, 0.4242, 0.8155], ["Al", 0.4964, 0.6842, 0.6665], ["O", 0.6514, 0.1608, 0.9125], ["Zr", 0.8514, 0.657, 0.9052], ["Al", 0.8947, 0.1271, 0.8769], ["Al", 0.3254, 0.6408, 0.7247], ["O", 0.9413, 0.3528, 0.7502], ["O", 0.8566, 0.4688, 0.9031], ["O", 0.75, 0.9862, 0.8946], ["O", 0.8482, 0.9626, 0.7222], ["O", 1.0, 0.2306, 0.6989], ["Zr", 0.0262, 0.5253, 0.7782], ["O", 0.6591, 0.3524, 0.7463], ["O", 0.8978, 0.6402, 0.8584], ["O", 0.8493, 0.2175, 0.8507], ["Zr", 0.6379, 0.9788, 0.933], ["Zr", 0.5199, 0.1811, 0.884], ["O", 0.354, 0.2193, 0.6487], ["O", 0.1152, 0.9055, 0.7504], ["O", 0.2781, 0.4799, 0.7435], ["O", 0.4424, 0.708, 0.8578], ["Al", 0.5945, 0.1747, 0.76], ["O", 0.2942, 0.0961, 0.8688], ["O", 0.1717, 0.504, 0.6974], ["Al", 0.4712, 0.3329, 0.7173], ["Zr", 0.2809, 0.4923, 0.8635], ["Al", 0.3225, 0.3522, 0.6636], ["Zr", 0.6909, 0.0675, 0.8214], ["O", 0.4615, 0.5159, 0.6503], ["O", 0.5044, 0.4885, 0.9585], ["O", 0.3284, 0.6469, 0.9615], ["O", 0.165, 0.3347, 0.6497], ["O", 0.0636, 0.9113, 0.8315], ["O", 0.8698, 0.1868, 0.6517], ["Zr", 0.5982, 0.7453, 0.7993], ["Zr", 0.0147, 0.1743, 0.9414], ["O", 0.1576, 0.3238, 0.9623], ["O", 0.0369, 0.7376, 0.6991], ["O", 0.2982, 0.9772, 0.8005], ["O", 0.138, 0.8061, 0.6491], ["O", 0.1848, 0.8695, 0.961], ["Zr", 0.4492, 0.6245, 0.9362], ["Al", 0.2164, 0.9235, 0.8861], ["O", 0.6346, 0.8199, 0.959], ["O", 0.9741, 0.0363, 0.8616], ["O", 0.3301, 0.4978, 0.9036], ["O", 0.1659, 0.7106, 0.8023], ["Al", 0.9982, 0.3062, 0.8212], ["O", 0.7192, 0.6796, 0.8202], ["Zr", 0.8164, 0.3317, 0.9367], ["O", 0.3377, 0.7971, 0.7027], ["Al", 0.0349, 0.8597, 0.9447], ["O", 0.4757, 0.1843, 0.7], ["O", 0.102, 0.5073, 0.8626], ["O", 0.4891, 0.9845, 0.961], ["Al", 0.1649, 0.3346, 0.7193], ["O", 0.5449, 0.0207, 0.856], ["O", 0.4943, 0.0443, 0.6545], ["Al", 0.351, 0.0085, 0.9473], ["Zr", 0.1765, 0.1425, 0.8426], ["O", 0.009, 0.9957, 0.9589], ["O", 0.9654, 0.4598, 0.9614], ["O", 0.6572, 0.3454, 0.8556], ["Al", 0.6237, 0.813, 0.878], ["O", 0.6565, 0.8173, 0.6514], ["O", 0.1212, 0.2921, 0.8459], ["O", 0.1372, 0.4168, 0.7966], ["O", 0.8765, 0.6996, 0.9537], ["Al", 0.0224, 0.3474, 0.6692], ["Al", 0.493, 0.1992, 0.6625], ["Al", 0.7438, 0.4804, 0.6766], ["O", 0.481, 0.6583, 0.7044], ["Al", 0.5017, 0.331, 0.9455], ["O", 0.611, 0.4706, 0.6987], ["Al", 0.4155, 0.8478, 0.8468], ["Zr", 0.8434, 0.0203, 0.6793], ["N", 0.7212, 0.7128, 0.8841], ["Zr", 0.3417, 0.8401, 0.7743], ["O", 0.0991, 0.2151, 0.7502], ["O", 0.6484, 0.3453, 0.6495], ["O", 0.3091, 0.3258, 0.7008], ["O", 0.4761, 0.8554, 0.8093], ["N", 0.4199, 0.0241, 0.7494]]}, "definitions": "The barrier for holes is the channel's valence edge less the insulator's, and that for electrons is the insulator's conduction edge less the channel's. By our own rule, the glass's valence edge passes over one filled level for every 20 anions, which in oxides usually puts it 0.2 to 0.7 eV under the highest, and with nitrogen can put it further. Its conduction edge passes over up to as many empty levels that are spread over fewer than ten atoms.", "run_times": ["r²SCAN and HSE06 on the channel's crystal (4 atoms): 11 s on 16 vCPUs (Intel Xeon).", "melt, quench and vibrations of the glass with PET-MAD, 6 runs (112 atoms): 887 to 1,583 s each on 4 vCPUs (AMD EPYC, Intel Xeon).", "r²SCAN relaxation of the glass in the DFT code, 6 runs (112 atoms): 114 to 957 s each on 16 vCPUs (AMD EPYC).", "levels of the glass in the DFT code, once with HSE06 and twice with dielectric-dependent PBE0, 6 runs (112 atoms): 192 to 459 s each on 16 vCPUs (AMD EPYC, Intel Xeon).", "melt and quench of the insulator on the channel with PET-MAD, 10 runs (294 atoms): 659 to 1,315 s each on 16 vCPUs (AMD EPYC, Intel Xeon).", "r²SCAN relaxation of the stack in the DFT code, 10 runs (384 atoms): 292 to 704 s each on 16 vCPUs (AMD EPYC)."]}